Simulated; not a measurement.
{"defect": "interstitial O", "place": "0.5 Å into the amorphous SiO₂ from interface 2, the N face, (000-1), of GaN under SiO₂", "stack": "SiO₂ on the polar faces of GaN", "series": ["interstitial O in a stack of SiO₂ on the polar faces of GaN, by its depth at interface 2, the N face, (000-1), of GaN under SiO₂"], "model": "The clean cell has 266 atoms and is 11.5 × 11.5 Å in the plane. It repeats 12 Å of GaN and 13 Å of amorphous SiO₂, with no vacuum. In the plane the GaN has r²SCAN's lattice constant (a = 3.184 Å). The film is one small, fully bonded network of about 2.3 g/cm³, which stands in for the glass. Interface 1 has 12 Ga–O bonds to the film. Interface 2 has seven N–Si and four N–Ga bonds to the film, with four Ga atoms in the film beside it. Both faces' bonding was chosen by counting electrons, to fill every bond and to offset the crystal's polarisation. The cell has one threefold Ga atom and three threefold O atoms. The cell is one of 48 networks that were annealed by switching bonds under a model of springs, with six H atoms on chosen sorts of site. The learned potential PET-MAD relaxed the lowest, and r²SCAN chose among eight for a low energy, a clean gap, a small field in the channel and a usual density. The cell was aged until 47 anneals and pushes with PET-MAD proposed nothing that r²SCAN put 0.01 eV lower. r²SCAN then relaxed its atoms and its period. A real interface has many local structures, and this is only one.", "method": "Plane-wave PAW DFT in our DFT code, with waves that fade out about a cutoff of 510 eV and end at 561, the one k-point (¼, ¼, ¼) and 0.01 eV of Gaussian smearing. The meta-GGA r²SCAN and the screened hybrid HSE06 each relaxed all the atoms, at a fixed lattice. The learned potential PET-MAD, which knows no charge, relaxed 78 starts near this site and proposed 32 forms. Rough neutral single points, and then the relaxed states' orbitals, suggested which charges could be stable with the Fermi level between about -1.1 and 4.8 eV on HSE06's scale below. No charge past ±4 was tried, nor past ±2 in a cell that differs from the clean one only by an O atom or an added H. r²SCAN relaxed the likeliest forms, and some that were built by rule, with the charge +2, +1, 0, −1 or −2. In each charge that it held, it also relaxed any new form among the lowest two that another learned potential found from those forms and 32 or more distortions. That search had two rounds, whose starts and forms are counted together, repeats included. The second had more and other distortions, and handed up to twice as many forms to r²SCAN. HSE06 relaxed the lowest of them and further starts, with the charge +2, +1, 0, −1 or −2. Each charge's lowest state was then solved again, in every functional, with a free spin and a search for lower electronic states. A charge counts only if it stays at the defect. Its periodic images are removed by this study's own solution of Komsa and Pasquarello's model, with a Gaussian charge and a fitted dipole between layers of calculated permittivity, lined up at the far atoms. As a check, HSE06 relaxed each state again in a cell of twice the area, without that search. A layer's band edges are calculated apart, in the same functional on a k-mesh, and lined up by the potential at its inner atoms. They are the bulk material's, and lack a thin layer's confinement, though a monolayer's are those of the lone sheet. A crystal's have r²SCAN's shift from spin–orbit coupling, which nothing else has, and a glass's lie in the tails of its bands. No energy has vibrations or temperature.", "known_errors": "Against 10 measured levels of dangling bonds at Si and SiC under SiO₂, HSE06 was 0.58 eV off on average (28% of the gap). That failed our check, as it did no better between like cases than predicting no change. On Si its +1/0 levels were on average 0.31 eV too low (28%), and its 0/−1 levels 0.13 eV too high (12%). On SiC those of a C adatom over a second-layer C, which may not be the measured centre, were 2.01 eV too high (62%). On the hollow site, which was tried afterwards, its +1/0 level was 0.43 eV too low (13%), and its 0/−1 level 0.92 eV too high (28%). Against 46 measured levels of main-group defects in bulk crystals, placed in the middle of such stacks' channels, HSE06 gave a value for 43, and was 0.13 eV off on average (7% of the gap). That missed our marks, but beat predicting no change between like cases. Against 24 measured levels of transition metals placed likewise, HSE06 was 0.18 eV off on average (13% of the gap). That passed our check. Against 9 measured levels in insulators, which are less surely assigned, HSE06 gave a value for 7, and was 0.54 eV off on average (8% of the insulator's calculated gap), mostly too low. That missed our marks, but beat predicting no change between like cases. Against 36 measured valence offsets at insulators, HSE06 was 0.73 eV off on average (36% of their size), mostly too low. That missed our marks, but beat predicting no change between like cases. HSE06's isotropic hyperfine couplings were a median of 22% from 9 measured ones. That missed our marks, but beat predicting no change between like cases. This stack's HSE06 barrier for holes from GaN into amorphous SiO₂, at its (0001) face, is 1.16 eV (53%) under the median of 4 laboratories' measurements, which span 1.4 eV. This stack's HSE06 barrier for holes from GaN into amorphous SiO₂, at its (000-1) face, is 1.60 eV (60%) under the median of 2 laboratories' measurements, which span 1.1 eV. This stack's HSE06 barrier for electrons from GaN into amorphous SiO₂, at its (0001) face, is 0.31 eV (11%) over one laboratory's measurement. This stack's HSE06 barrier for electrons from GaN into amorphous SiO₂, at its (000-1) face, is 1.10 eV (52%) over one laboratory's measurement. A 4×4 k-mesh moved r²SCAN's formation energies of seven defects by up to 0.03 eV (about 1%) in a stack on Si that is 12 Å wide, and a Si vacancy's by 0.18 eV (about 5%) in one of 11 Å. The search for forms had one round unless the method says two, and it can miss a lower one, above all in a glass. After one round, a harder search put some charge over 0.1 eV lower in r²SCAN in 18 of 70 random defects, by 0.55 eV on average (19% of those formation energies) and up to 1.3. After two, a third round did so in 8 of 50 others, by 0.47 eV on average (23% of those formation energies) and up to 1.0. A state with fewer than two unpaired electrons had our DFT code's light search for lower electronic states, and its standard one lowered none of 180 such states. In 139 defects, VASP's r²SCAN levels on the same structures differed by 0.02 eV on average (0.8% of the first layer's HSE06 gap).", "notes": ["The defect may have further levels in its own layer's wider gap, since a charge whose orbital lies in the bands of GaN can't be kept on it here.", "At a level outside the gap of GaN, one of the two charges would in time give its carrier to those bands. It stays at the defect here, since this thin cell's gap is wider or its own atoms hold it."], "conventions": "Edges, levels and orbitals count from each functional's own valence edge of GaN, where that layer comes nearest to the defect. A formation energy has the Fermi level there, and exchanges atoms with O₂ molecules. Atoms keep their numbers in the clean stack. The near atoms' places count from the defect's centre, with z across the layers. Each is at its periodic image nearest that, so a bond may cross the cell's edge. An IAO charge is an atom's charge in our DFT code's intrinsic atomic orbitals. A distortion includes any shift of whole layers against each other, which so small a cell can exaggerate.", "band_edges_eV": {"HSE06": {"GaN": {"valence": 0.0, "conduction": 3.21}, "amorphous SiO₂": {"valence": -1.05, "conduction": 6.42}}, "HISS": {"GaN": {"valence": 0.0, "conduction": 4.06}, "amorphous SiO₂": {"valence": -1.29, "conduction": 7.25}}, "TASK": {"GaN": {"valence": 0.0, "conduction": 3.11}, "amorphous SiO₂": {"valence": -0.89, "conduction": 7.61}}, "r²SCAN": {"GaN": {"valence": 0.0, "conduction": 2.36}, "amorphous SiO₂": {"valence": -0.76, "conduction": 5.6}}, "G₀W₀ from HSE06, in the bulk crystal, on HSE06's scale, with no like correction to the defect's levels": {"known_error": "G₀W₀'s edges aren't shown to be better than the hybrids'. It has no vertex terms or vibrations, its gap of Si is 1.41 eV, or 26% over the 1.12 measured at room temperature, and a start from r²SCAN made seven crystals' gaps 6 to 15% narrower.", "GaN": {"valence": -0.8, "conduction": 3.11}}}, "lowest held charges as the Fermi level rises through the gap of GaN": {"HSE06": ["+1", "0", "−2"], "HISS": ["+1", "0", "−2"], "TASK": ["+1", "0", "−2"], "r²SCAN": ["+1", "0", "−2"]}, "charge_transition_levels": [{"charges": "+1/0", "eV": {"HSE06": 0.56, "HISS": 0.97, "TASK": 0.43, "r²SCAN": 0.03}, "against GaN": {"in the gap": ["HSE06", "HISS", "TASK", "r²SCAN"]}, "in_HSE06": {"both_charges_can_be_the_lowest": true, "note": "The two charges differ in their bonds, so the distortion and any relaxation energy include that rebonding, which may have a barrier.", "from the edges of GaN, eV": {"over_valence": 0.56, "under_conduction": 2.65}, "from the edges of amorphous SiO₂, eV": {"over_valence": 1.61, "under_conduction": 5.86}, "at the fixed atoms of charge +1": {"vertical_level_eV": 1.81, "relaxation_energy_eV": 1.25}, "eV in a cell of twice the area": 0.49}}, {"charges": "0/−1", "eV": {"HSE06": 3.28, "HISS": 3.67, "TASK": 2.39, "r²SCAN": 2.46}, "against GaN": {"over the conduction edge": ["HSE06", "r²SCAN"], "in the gap": ["HISS", "TASK"]}, "in_HSE06": {"both_charges_can_be_the_lowest": false, "mass_weighted_distortion_angstrom_root_u": 13.4, "note": "The two charges differ in their bonds, so the distortion and any relaxation energy include that rebonding, which may have a barrier.", "from the edges of GaN, eV": {"over_valence": 3.28, "under_conduction": -0.07}, "from the edges of amorphous SiO₂, eV": {"over_valence": 4.34, "under_conduction": 3.14}, "at the fixed atoms of charge −1": {"vertical_level_eV": 0.12, "relaxation_energy_eV": 3.16}, "eV in a cell of twice the area": 3.25}}, {"charges": "0/−2", "eV": {"HSE06": 2.74, "HISS": 3.14, "TASK": 2.03, "r²SCAN": 2.09}, "against GaN": {"in the gap": ["HSE06", "HISS", "TASK", "r²SCAN"]}, "in_HSE06": {"both_charges_can_be_the_lowest": true, "mass_weighted_distortion_angstrom_root_u": 14.7, "note": "The two charges differ in their bonds, so the distortion and any relaxation energy include that rebonding, which may have a barrier.", "from the edges of GaN, eV": {"over_valence": 2.74, "under_conduction": 0.47}, "from the edges of amorphous SiO₂, eV": {"over_valence": 3.8, "under_conduction": 3.68}, "eV in a cell of twice the area": 2.79}}, {"charges": "−1/−2", "eV": {"HSE06": 2.2, "HISS": 2.61, "TASK": 1.67, "r²SCAN": 1.72}, "against GaN": {"in the gap": ["HSE06", "HISS", "TASK", "r²SCAN"]}, "in_HSE06": {"both_charges_can_be_the_lowest": false, "that without the shift of the whole GaN against the rest": 5.1, "note": "The two charges differ in their bonds, so the distortion and any relaxation energy include that rebonding, which may have a barrier.", "from the edges of GaN, eV": {"over_valence": 2.2, "under_conduction": 1.01}, "from the edges of amorphous SiO₂, eV": {"over_valence": 3.25, "under_conduction": 4.22}, "at the fixed atoms of charge −1": {"vertical_level_eV": 3.21, "relaxation_energy_eV": 1.01}, "at the fixed atoms of charge −2": {"vertical_level_eV": 1.04, "relaxation_energy_eV": 1.16}, "eV in a cell of twice the area": 2.33}}], "U = E(q+1) + E(q−1) − 2E(q), in eV, by q": {"0": {"HSE06": 2.72, "HISS": 2.7, "TASK": 1.96, "r²SCAN": 2.43}, "−1": {"HSE06": -1.08, "HISS": -1.06, "TASK": -0.72, "r²SCAN": -0.74}}, "charge_states": [{"charge": "+1", "formation_energy_eV": {"HSE06": -1.14, "HISS": -1.79, "r²SCAN": -0.69}, "in_HSE06": {"net_spin_moment_mu_B": 1, "atoms": [{"atom": "O267", "bonds_angstrom": {"N6": 1.438, "Si179": 1.668}, "bond_angles_degrees": [123.6], "iao_charge": -0.56}, {"atom": "N12", "bonds_angstrom": {"Ga24": 1.915, "Ga19": 1.921, "Ga17": 1.924}, "bond_angles_degrees": [115.6, 116.0, 116.4], "iao_charge": -0.57, "iao_charge_in_the_clean_stack": -0.86}, {"atom": "N6", "bonds_angstrom": {"O267": 1.438, "Ga24": 1.941, "Ga22": 1.944, "Ga21": 1.97}, "bond_angles_degrees": [90.4, 111.0, 112.2, 112.2, 113.9, 115.5], "iao_charge": -0.48, "iao_charge_in_the_clean_stack": -0.87}, {"atom": "Si179", "bonds_angstrom": {"O164": 1.585, "O249": 1.605, "O216": 1.623, "O267": 1.668}, "bond_angles_degrees": [101.0, 102.2, 109.1, 109.2, 114.4, 119.3], "iao_charge": 1.79, "iao_charge_in_the_clean_stack": 1.71}, {"atom": "Ga157", "bonds_angstrom": {"O158": 1.736, "O160": 1.756, "O159": 1.771}, "bond_angles_degrees": [106.7, 119.5, 125.9], "iao_charge": 1.28, "iao_charge_in_the_clean_stack": 1.11}, {"atom": "Ga136", "bonds_angstrom": {"N129": 1.875, "N121": 1.908, "N122": 1.91}, "bond_angles_degrees": [112.9, 116.5, 118.7], "iao_charge": 0.97, "iao_charge_in_the_clean_stack": 0.96}, {"atom": "O153", "bonds_angstrom": {"Si185": 1.631, "Ga150": 1.853}, "bond_angles_degrees": [115.1], "iao_charge": -0.85, "iao_charge_in_the_clean_stack": -0.81}], "new_bonds_angstrom": {"N6–O267": 1.44, "Si179–O267": 1.67}, "broken_bonds_angstrom": {"N6–Si179": 2.74, "N12–Ga157": 3.84, "Ga136–O153": 2.79}, "largest_move_of_a_host_atom_angstrom": {"within 5 Å": 1.36, "beyond": 0.46}, "hirshfeld_spins": {"N12": 0.76}, "hyperfine_couplings_MHz": [{"atom": "Ga24", "isotope": "Ga-69", "isotropic": -112.9, "principal_values": [-115.3, -113.3, -110.1]}, {"atom": "N12", "isotope": "N-14", "isotropic": 35.0, "principal_values": [-4.7, -4.7, 114.4]}, {"atom": "Ga19", "isotope": "Ga-69", "isotropic": -111.9, "principal_values": [-113.5, -112.2, -110.1]}, {"atom": "N34", "isotope": "N-14", "isotropic": 4.5, "principal_values": [2.0, 2.0, 9.6]}], "localised_orbitals": [{"eV": 1.57, "spin": "down", "filling": 0.0, "share_on_the_near_atoms": 0.74, "largest_shares": {"N12": 0.7}}], "included_correction_for_periodic_images_eV": 0.13, "near_atoms_angstrom": {"O267": [0.05, 0.11, -0.01], "N6": [-0.34, -0.08, 1.36], "Si179": [-1.04, 0.22, -1.27], "Ga24": [1.47, 0.35, 1.94], "O246": [1.28, -1.81, -1.06], "O249": [-0.07, 0.34, -2.55], "O216": [-1.71, 1.66, -0.97], "O164": [-2.17, -0.89, -1.26], "Ga21": [-0.82, -1.93, 1.86], "Ga22": [-1.68, 1.21, 1.93], "Si206": [2.6, -1.0, -0.7], "O160": [2.59, 0.33, -1.56], "N11": [2.74, -0.85, 1.1], "N12": [1.89, 2.17, 1.56], "Si209": [0.63, -3.22, -0.6], "N5": [0.55, -3.15, 1.2], "Ga17": [0.53, 3.47, 1.95], "Ga157": [2.96, 1.95, -2.12], "O158": [1.84, 3.05, -2.86], "Ga19": [3.7, 2.71, 1.94], "O159": [4.23, 2.57, -1.05], "N121": [-1.19, 2.96, 11.79], "Si185": [-5.45, 3.68, -10.36], "O153": [-4.41, 2.9, -11.34], "N129": [-4.34, 3.72, 11.46], "N122": [-1.76, -5.43, 11.66], "Ga136": [-2.61, 4.21, 12.02], "Ga150": [-4.65, 1.95, 12.24]}}, "change of HSE06's formation energy in a cell of twice the area, eV": 0.08, "higher_forms_without_the_electronic_search": {"r²SCAN": [{"eV_higher": 0.27, "net_spin_moment_mu_B": 1, "new_bonds_angstrom": {"N11–O267": 1.5, "Ga157–O217": 2.14, "Si206–O267": 1.67}, "broken_bonds_angstrom": {"N11–Si206": 2.71, "N12–Ga157": 4.45, "Ga136–O153": 2.82}}, {"eV_higher": 0.77, "net_spin_moment_mu_B": 1, "new_bonds_angstrom": {"N6–O267": 1.38, "Ga22–O267": 1.95, "Ga24–O267": 1.95}, "broken_bonds_angstrom": {"N6–Ga22": 2.76, "N6–Ga24": 2.89}}, {"eV_higher": 0.89, "net_spin_moment_mu_B": 1, "new_bonds_angstrom": {"N6–O267": 1.35, "Ga21–O267": 1.97, "Ga24–O267": 1.98}, "broken_bonds_angstrom": {"N6–Ga21": 2.85, "N6–Ga24": 2.75}}, {"eV_higher": 1.58, "net_spin_moment_mu_B": 1, "new_bonds_angstrom": {"N5–O267": 1.39, "Ga21–O267": 1.96, "Ga23–O267": 1.96}, "broken_bonds_angstrom": {"N5–Ga21": 2.88, "N5–Ga23": 2.72}}, {"eV_higher": 2.06, "net_spin_moment_mu_B": 1, "new_bonds_angstrom": {"N11–O267": 1.36, "Ga23–O267": 1.96, "Ga24–O267": 1.96}, "broken_bonds_angstrom": {"N11–Ga23": 2.81, "N11–Ga24": 2.6}}]}}, {"charge": "0", "formation_energy_eV": {"HSE06": -0.58, "HISS": -0.82, "r²SCAN": -0.65}, "in_HSE06": {"net_spin_moment_mu_B": 0, "atoms": [{"atom": "O267", "bonds_angstrom": {"N6": 1.435, "Si179": 1.661}, "bond_angles_degrees": [125.8], "iao_charge": -0.56}, {"atom": "N6", "bonds_angstrom": {"O267": 1.435, "Ga22": 1.941, "Ga24": 1.964, "Ga21": 1.968}, "bond_angles_degrees": [90.0, 112.0, 112.4, 113.4, 113.6, 113.6], "iao_charge": -0.48, "iao_charge_in_the_clean_stack": -0.87}, {"atom": "Si179", "bonds_angstrom": {"O164": 1.592, "O249": 1.604, "O216": 1.623, "O267": 1.661}, "bond_angles_degrees": [101.9, 102.1, 109.0, 111.0, 112.2, 119.1], "iao_charge": 1.79, "iao_charge_in_the_clean_stack": 1.71}], "new_bonds_angstrom": {"N6–O267": 1.43, "Si179–O267": 1.66}, "broken_bonds_angstrom": {"N6–Si179": 2.76}, "largest_move_of_a_host_atom_angstrom": {"within 5 Å": 0.44, "beyond": 0.23}, "included_correction_for_periodic_images_eV": 0.0, "near_atoms_angstrom": {"O267": [0.0, 0.0, 0.0], "N6": [-0.36, -0.1, 1.38], "Si179": [-1.05, 0.2, -1.27], "Ga24": [1.46, 0.41, 1.9], "O246": [1.28, -1.9, -1.02], "O249": [-0.06, 0.24, -2.52], "O216": [-1.62, 1.7, -1.0], "O164": [-2.23, -0.87, -1.25], "Ga22": [-1.71, 1.19, 1.92], "Ga21": [-0.84, -1.94, 1.89], "Si206": [2.58, -1.07, -0.6], "O160": [2.56, 0.31, -1.31], "N12": [1.89, 2.14, 1.16], "N11": [2.7, -0.93, 1.19], "Ga157": [2.38, 2.02, -0.86], "Si209": [0.58, -3.27, -0.55], "N5": [0.5, -3.19, 1.25]}}, "change of HSE06's formation energy in a cell of twice the area, eV": 0.0, "higher_forms_without_the_electronic_search": {"r²SCAN": [{"eV_higher": 1.0, "net_spin_moment_mu_B": 0, "new_bonds_angstrom": {"N11–O267": 1.5, "Ga157–O217": 2.18, "Si206–O267": 1.65}, "broken_bonds_angstrom": {"N11–Si206": 2.72, "N12–Ga157": 4.29, "Ga136–O153": 2.94, "Ga149–O152": 3.25}}, {"eV_higher": 1.27, "net_spin_moment_mu_B": 0, "new_bonds_angstrom": {"N6–O267": 1.46, "Ga21–O267": 1.87, "Ga24–O267": 1.89}, "broken_bonds_angstrom": {"N6–Ga21": 2.95, "N6–Ga24": 2.53}}, {"eV_higher": 1.44, "net_spin_moment_mu_B": 2, "new_bonds_angstrom": {"Ga24–O267": 2.13, "Ga157–O267": 1.99, "Si179–O267": 1.67}, "broken_bonds_angstrom": {"N6–Si179": 2.89, "N12–Ga157": 3.33}}, {"eV_higher": 1.48, "net_spin_moment_mu_B": 0, "new_bonds_angstrom": {"N6–O267": 1.47, "Ga22–O267": 1.87, "Ga24–O267": 1.87}, "broken_bonds_angstrom": {"N6–Ga22": 2.64, "N6–Ga24": 2.88}}, {"eV_higher": 2.18, "net_spin_moment_mu_B": 0, "new_bonds_angstrom": {"N11–O267": 1.47, "Ga23–O267": 1.82, "Ga27–O267": 2.0}, "broken_bonds_angstrom": {"N11–Ga23": 2.99}}]}}, {"charge": "−1", "formation_energy_eV": {"HSE06": 2.71, "HISS": 2.85, "r²SCAN": 1.81}, "in_HSE06": {"net_spin_moment_mu_B": 1, "atoms": [{"atom": "O267", "bonds_angstrom": {"Si179": 1.75, "Ga157": 1.882, "Ga24": 2.026}, "bond_angles_degrees": [107.0, 118.2, 132.8], "iao_charge": -0.84}, {"atom": "N12", "bonds_angstrom": {"Ga19": 1.881, "Ga17": 1.89, "Ga24": 1.913}, "bond_angles_degrees": [117.0, 120.4, 120.5], "iao_charge": -0.59, "iao_charge_in_the_clean_stack": -0.86}, {"atom": "Ga157", "bonds_angstrom": {"O158": 1.785, "O160": 1.804, "O159": 1.879, "O267": 1.882}, "bond_angles_degrees": [91.2, 98.4, 100.3, 104.2, 121.9, 135.8], "iao_charge": 1.17, "iao_charge_in_the_clean_stack": 1.11}], "new_bonds_angstrom": {"Ga24–O267": 2.03, "Ga157–O267": 1.88, "Si179–O267": 1.75}, "broken_bonds_angstrom": {"N12–Ga157": 3.45}, "largest_move_of_a_host_atom_angstrom": {"within 5 Å": 1.0, "beyond": 0.39}, "hirshfeld_spins": {"N12": 0.74}, "hyperfine_couplings_MHz": [{"atom": "N12", "isotope": "N-14", "isotropic": 34.8, "principal_values": [-5.3, -5.3, 115.1]}, {"atom": "Ga17", "isotope": "Ga-69", "isotropic": -107.3, "principal_values": [-110.0, -108.6, -103.5]}, {"atom": "O267", "isotope": "O-17", "isotropic": -21.1, "principal_values": [-37.1, -13.2, -13.1]}, {"atom": "N34", "isotope": "N-14", "isotropic": 6.2, "principal_values": [4.0, 4.1, 10.5]}], "localised_orbitals": [{"eV": 0.25, "spin": "up", "filling": 1.0, "share_on_the_near_atoms": 0.66, "largest_shares": {"O267": 0.23, "N6": 0.17, "O160": 0.12, "N39": 0.04}}, {"eV": 0.3, "spin": "down", "filling": 1.0, "share_on_the_near_atoms": 0.66, "largest_shares": {"O267": 0.21, "N6": 0.15, "O160": 0.12, "N39": 0.06}}, {"eV": 3.1, "spin": "down", "filling": 0.0, "share_on_the_near_atoms": 0.76, "largest_shares": {"N12": 0.67}}], "included_correction_for_periodic_images_eV": 0.12, "near_atoms_angstrom": {"Si179": [-0.46, 0.15, -0.87], "N6": [-0.47, -0.18, 1.2], "O267": [1.04, 0.88, -0.36], "Ga24": [1.32, 0.37, 1.58], "O246": [1.08, -1.69, -0.89], "O164": [-1.63, -0.99, -1.14], "O216": [-1.44, 1.5, -0.8], "O249": [0.14, 0.36, -2.47], "Ga22": [-1.68, 1.11, 1.86], "Ga21": [-0.83, -1.9, 1.86], "Si206": [2.6, -1.09, -0.77], "N11": [2.74, -0.9, 1.06], "Ga157": [2.2, 1.55, -1.68], "Si209": [0.61, -3.23, -0.55], "N12": [1.84, 2.2, 1.69], "N5": [0.54, -3.19, 1.24], "O160": [2.87, -0.1, -1.99], "Ga17": [0.48, 3.47, 2.01], "O159": [3.65, 2.25, -0.71], "O158": [1.77, 2.96, -2.68], "Ga19": [3.65, 2.67, 1.94]}}, "change of HSE06's formation energy in a cell of twice the area, eV": -0.03, "higher_forms_without_the_electronic_search": {"HSE06": [{"eV_higher": 0.07, "net_spin_moment_mu_B": 1, "new_bonds_angstrom": {"Ga24–O267": 2.16, "Ga157–O267": 2.27, "Si179–O267": 1.62}, "broken_bonds_angstrom": {"N6–Si179": 3.02}}], "r²SCAN": [{"eV_higher": 0.03, "net_spin_moment_mu_B": 1, "new_bonds_angstrom": {"Ga24–O267": 2.16, "Ga157–O267": 2.25, "Si179–O267": 1.62}, "broken_bonds_angstrom": {"N6–Si179": 3.02}}, {"eV_higher": 0.82, "net_spin_moment_mu_B": 1, "new_bonds_angstrom": {"Ga169–O251": 1.86, "Si179–O267": 1.64, "Si206–O249": 1.61, "Si206–O267": 1.64}, "broken_bonds_angstrom": {"N11–Si206": 3.78, "N12–Ga157": 4.34, "Ga136–O153": 2.89, "Ga169–O171": 2.59, "Si179–O249": 3.02, "Si206–O251": 3.37}}]}}, {"charge": "−2", "formation_energy_eV": {"HSE06": 4.91, "HISS": 5.46, "r²SCAN": 3.53}, "in_HSE06": {"net_spin_moment_mu_B": 0, "atoms": [{"atom": "O267", "bonds_angstrom": {"Si179": 1.742, "Ga157": 1.875, "Ga24": 1.998}, "bond_angles_degrees": [107.7, 120.9, 130.1], "iao_charge": -0.84}, {"atom": "N12", "bonds_angstrom": {"Ga19": 1.837, "Ga17": 1.842, "Ga24": 1.868, "Ga57": 2.196}, "bond_angles_degrees": [90.0, 91.1, 100.4, 116.6, 120.4, 121.7], "iao_charge": -0.93, "iao_charge_in_the_clean_stack": -0.86}, {"atom": "Ga157", "bonds_angstrom": {"O158": 1.789, "O160": 1.809, "O159": 1.866, "O267": 1.875}, "bond_angles_degrees": [90.6, 98.9, 101.1, 107.4, 120.6, 134.8], "iao_charge": 1.17, "iao_charge_in_the_clean_stack": 1.11}, {"atom": "Ga136", "bonds_angstrom": {"N129": 1.872, "N121": 1.903, "N122": 1.903}, "bond_angles_degrees": [113.6, 117.5, 119.1], "iao_charge": 0.96, "iao_charge_in_the_clean_stack": 0.96}, {"atom": "O153", "bonds_angstrom": {"Si185": 1.627, "Ga150": 1.856}, "bond_angles_degrees": [115.8], "iao_charge": -0.86, "iao_charge_in_the_clean_stack": -0.81}], "new_bonds_angstrom": {"N12–Ga57": 2.2, "Ga24–O267": 2.0, "Ga157–O267": 1.87, "Si179–O267": 1.74}, "broken_bonds_angstrom": {"N12–Ga157": 3.69, "Ga136–O153": 2.84}, "largest_move_of_a_host_atom_angstrom": {"within 5 Å": 0.98, "beyond": 0.47}, "localised_orbitals": [{"eV": 1.41, "spin": "both", "filling": 1.0, "share_on_the_near_atoms": 0.58, "largest_shares": {"N12": 0.5, "N39": 0.1}}], "included_correction_for_periodic_images_eV": 0.4, "near_atoms_angstrom": {"Si179": [-0.46, 0.16, -0.87], "N6": [-0.46, -0.15, 1.18], "O267": [1.05, 0.88, -0.39], "Ga24": [1.34, 0.45, 1.54], "O246": [1.09, -1.69, -0.9], "O164": [-1.64, -0.98, -1.13], "O216": [-1.43, 1.52, -0.81], "O249": [0.11, 0.33, -2.48], "Ga22": [-1.66, 1.13, 1.87], "Ga21": [-0.81, -1.87, 1.86], "Si206": [2.61, -1.07, -0.77], "N11": [2.75, -0.87, 1.05], "Ga157": [2.23, 1.57, -1.67], "Si209": [0.62, -3.22, -0.54], "N5": [0.55, -3.18, 1.25], "N12": [1.86, 2.2, 1.94], "O160": [2.87, -0.09, -1.99], "Ga17": [0.52, 3.47, 1.99], "O158": [1.76, 2.97, -2.69], "O159": [3.7, 2.28, -0.75], "Ga19": [3.63, 2.68, 1.93], "Ga57": [1.85, 2.12, 4.14], "N121": [-1.2, 2.94, 11.78], "Si185": [-5.44, 3.69, -10.36], "O153": [-4.43, 2.87, -11.34], "N129": [-4.35, 3.71, 11.46], "Ga136": [-2.61, 4.2, 11.97], "N122": [-1.77, -5.44, 11.65], "Ga150": [-4.66, 1.94, 12.22]}}, "change of HSE06's formation energy in a cell of twice the area, eV": 0.09, "higher_forms_without_the_electronic_search": {"HSE06": [{"eV_higher": 0.16, "net_spin_moment_mu_B": 0, "new_bonds_angstrom": {"N6–Ga51": 2.13, "Ga24–O267": 2.08, "Ga157–O267": 2.05, "Si179–O267": 1.61}, "broken_bonds_angstrom": {"N6–Si179": 3.29}}], "r²SCAN": [{"eV_higher": 0.12, "net_spin_moment_mu_B": 0, "new_bonds_angstrom": {"N6–Ga51": 2.13, "Ga24–O267": 2.07, "Ga157–O267": 2.05, "Si179–O267": 1.62}, "broken_bonds_angstrom": {"N6–Si179": 3.29}}, {"eV_higher": 0.16, "net_spin_moment_mu_B": 0, "new_bonds_angstrom": {"N6–Ga51": 2.13, "Ga24–O267": 2.07, "Ga157–O267": 2.05, "Si179–O267": 1.62}, "broken_bonds_angstrom": {"N6–Si179": 3.28, "Ga136–O153": 2.75}}]}}], "to_add_to_HSE06's_formation_energies_eV": {"with O from amorphous SiO₂ that is in equilibrium with the element Si": 4.29}, "charges_tried_and_not_held": {"HSE06": {"+2": "a hole lay in the stack's own filled states, wholly or in part"}, "r²SCAN": {"+2": "a hole lay in the stack's own filled states, wholly or in part"}}, "agreement_of_the_functionals": {"formation_energies_of_one_sign": "4 of 4"}, "run_times": ["r²SCAN relaxation in our DFT code (266 atoms): 59 s on 16 vCPUs (AMD EPYC).", "search of the defect's forms with the learned potential PET-MAD, 2 runs (267 atoms): 384 to 618 s each on 16 vCPUs (AMD EPYC).", "r²SCAN single point with a search for lower states in our DFT code (266 atoms): 203 s on 16 vCPUs (AMD EPYC).", "r²SCAN rough single points on the proposed forms in our DFT code, 6 runs (267 atoms): 167 to 200 s each on 16 vCPUs (AMD EPYC 9755).", "r²SCAN relaxation in our DFT code, 37 runs (266 to 267 atoms): 12 to 50 s each on one H100.", "relaxations with a learned potential, and not DFT, 8 runs (267 atoms): 7 to 20 s each on one shared H100.", "r²SCAN single point with a search for lower states in our DFT code, 5 runs (267 atoms): 14 to 17 s each on one H100.", "HSE06 relaxation in our DFT code (266 atoms): 371 s on 16 vCPUs (AMD EPYC).", "HSE06 single point with a search for lower states in our DFT code (266 atoms): 41 s on one H200.", "HSE06 relaxation in our DFT code, 11 runs (267 to 533 atoms): 17 to 98 s each on one H100.", "HSE06 single point with a search for lower states in our DFT code, 8 runs (267 atoms): 39 to 113 s each on one H100.", "HISS single point with a search for lower states in our DFT code, 4 runs (267 atoms): 56 to 71 s each on one H100.", "HISS single point with a search for lower states in our DFT code (266 atoms): 93 s on one H200.", "TASK single point with a search for lower states in our DFT code, 4 runs (267 atoms): 13 to 17 s each on one H100.", "TASK single point with a search for lower states in our DFT code (266 atoms): 142 s on 16 vCPUs (AMD EPYC).", "HSE06 relaxation in our DFT code (532 atoms): 36 s on one H200."]}